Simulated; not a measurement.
{"formula": "Ta3N5", "space_group": "Cmcm", "property": "surface energy and band edges", "of": {"face": "(1 0 0)", "termination": "Ta3N5, with Ta3N5 at 1.94 Å beneath it as cut"}, "method": {"name": "r²SCAN on a slab, with HSE06 for the band edges that are marked so", "program": "dft", "known_error": "In our tests on ten faces, ionisation energies were on average 0.4 eV off in HSE06 and 0.8 in r²SCAN, and up to 1.1 and 1.7 too low (MgO), and seven faces' affinities 0.3 and 0.4 eV off on average, and up to 0.9 and 1.2; the surface energy is untested."}, "notes": ["The band edges are the crystal's own, and leave out the face's states in the gap.", "The cut breaks 11.4 Ta–N (2.03 to 2.05 Å) bonds per nm², for the two new faces together.", "The slab is bare and stoichiometric. A learned potential (PET-OMat) chose its cut and starting positions, from which r²SCAN relaxed it, with its middle held. A reconstruction may have been missed.", "The values leave out spin–orbit coupling.", "The remaining notes are on the crystal's structure and ground state.", "The gap in r²SCAN is typically 20 to 30% too narrow, by our tests."], "values": {"surface_energy_J_per_m2": 1.47, "ionisation_energy_eV": 5.63, "electron_affinity_eV": 4.03, "ionisation_energy_hse06_eV": 6.07, "electron_affinity_hse06_eV": 3.81, "gap_at_face_eV": 0.91, "filled_surface_states_above_valence_top_eV": 0.68, "tensile_surface_stress_averaged_over_directions_N_per_m": 2.7, "outer_atoms_move_out_from_slab_middle_A": {"N": {"least": -0.02, "greatest": 0.1}, "Ta": -0.13}}, "measured": ["Measured on Ta3N5 (orthorhombic, Cmcm): ionisation energy 6.2 eV (nanostructure, UPS)."], "structure": {"cell": {"a": 3.873, "b": 10.261, "c": 10.296}, "sites": [["Ta", "4c", 0, 0.1968, 0.25], ["Ta", "8f", 0, 0.1333, 0.56], ["N", "4c", 0, 0.763, 0.25], ["N", "8f", 0, 0.047, 0.1188], ["N", "8f", 0, 0.3079, 0.0741]], "relaxed_in": "r²SCAN", "starting_structure": "a measured one from the Crystallography Open Database", "slab": {"atoms": 144, "thickness_A": 17.4, "surface_cell": {"a": 10.26, "b": 10.3, "gamma": 90.0}}}, "ground_state": {"method": "r²SCAN", "program": "dft", "energy_above_hull_meV_per_atom": 0, "magnetic_order": "none"}, "run_times": {"this_property": ["The learned potential PET-OMat, first guess at the structure, which DFT may not use (16 atoms): 11 s on 4 vCPUs (AMD EPYC).", "The learned potential PET-OMat, screening and relaxations of candidate slabs, 3 runs (at most 128 atoms): from 46 s (1 face) to 5.2 min (15 faces) on 16 vCPUs, summing to 7.0 min.", "r²SCAN relaxation in a fixed cell, 6 runs (cell with vacuum): from 48 s (48 atoms, 6 k-points, 6 steps) to 7.4 min (144 atoms, 4 k-points, 5 steps) on 16 vCPUs (AMD EPYC), summing to 21 min.", "r²SCAN single point, 6 runs (cell with vacuum): from 18 s (48 atoms, 8 k-points) to 3.5 min (144 atoms, 4 k-points) on 16 vCPUs, summing to 8.0 min.", "r²SCAN single point, 6 runs: from 6 s (16 atoms, 56 k-points) to 32 s (32 atoms, 12 k-points, cell with vacuum) on 4 vCPUs (AMD EPYC), summing to 1.8 min.", "r²SCAN single point with band energies, 3 runs (cell with vacuum): from 97 s (80 atoms, 8 k-points, bands at 18 k-points) to 8.7 min (144 atoms, 4 k-points, bands at 12 k-points) on 16 vCPUs (AMD EPYC), summing to 15 min.", "r²SCAN single point with band energies, 2 runs (16 atoms, bands at 1 k-point): 4 s (48 k-points) and 5 s (81 k-points) on 4 vCPUs (AMD EPYC).", "HSE06 single point with band energies (16 atoms, 81 k-points, bands at 7 k-points): 86 s on 16 vCPUs (AMD EPYC).", "HSE06 single point, 2 runs (cell with vacuum): 3.6 min (32 atoms, 8 k-points) and 17 min (48 atoms, 6 k-points) on 16 vCPUs (AMD EPYC).", "HSE06 single point (96 atoms, 4 k-points, cell with vacuum): 37 min on 32 vCPUs (AMD EPYC).", "Together these used 39 vCPU-hours.", "These runs were for 3 cuts of its faces together."]}}